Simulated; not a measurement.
{"formula": "Ba8AuP5", "space_group": "I-4", "property": "spin–orbit splittings at the band edges", "method": {"name": "r²SCAN with spin–orbit coupling", "program": "dft", "known_error": "In our tests on 11 semiconductors with no atom heavier than tellurium, r²SCAN's split-off energies were typically 5% under the measured ones (in Carrier and Wei, arXiv:cond-mat/0403409), while its gaps are usually too narrow, and its spin splittings have had only one test against measurement (Sakano et al., arXiv:1205.3005)."}, "notes": ["The bands, and so the gap, were made self-consistent with spin–orbit coupling, with no atom moved.", "Coordinates of k are in the reciprocal axes of the conventional cell.", "The remaining notes are on the crystal's structure and ground state.", "The gap in r²SCAN+rVV10 is typically 20 to 30% too narrow, by our tests.", "With spin–orbit coupling a gap in r²SCAN+rVV10 is usually too narrow, so it needn't be nearer the real one than the gap without."], "structure": {"cell": {"a": 9.784, "c": 9.695}, "sites": [["Ba", "8g", 0.0666, 0.1879, 0.3138], ["Ba", "8g", 0.0791, 0.3327, 0.9425], ["Au", "2a", 0, 0, 0], ["P", "2c", 0, 0.5, 0.25], ["P", "8g", 0.1307, 0.2548, 0.6254]], "relaxed_in": "r²SCAN+rVV10", "starting_structure": "a calculated one from the Alexandria database"}, "values": {"r²SCAN_gap_without_the_coupling_eV": 1.16, "r²SCAN_gap_with_the_coupling_eV": 0.95, "valence_top_at": "near k = (0.17, 0.5, 0)", "conduction_bottom_at": "zone-boundary point k = (0.5, 0.5, 0.5)", "valence_spin_splitting_meV": 18, "conduction_spin_splitting_meV": 90}, "ground_state": {"method": "r²SCAN+rVV10", "program": "dft", "energy_above_hull_meV_per_atom": 0, "magnetic_order": "none"}, "notes_on_the_results": {"notes": ["Without the coupling, the conduction edge at the zone-boundary point k = (0.5, 0.5, 0.5) has three levels within 556 meV. With it, the second pair of levels there lies 361 meV higher than the first, and the third 655 meV higher. The closest fit to one threefold level has a split-off energy of 389 meV. That doesn't count as a value, since levels so far apart may be unrelated, and fit by chance.", "Without the coupling, the valence edge isn't a threefold level that lies clear of the other bands, so it gets no split-off energy.", "Spins at the valence edge: the band's two branches lie 18 meV apart. The edge is a valley away from the k-points at which time reversal makes them meet, so it has no linear coefficient. Of such points the band comes nearest to the edge at Γ, 32 meV lower, near which its branches part by 2αk, with α of 0.09 eV Å across [0 0 1] and next to nothing along it.", "Spins at the conduction edge: the band's two branches lie 90 meV apart. The edge is a valley away from the k-points at which time reversal makes them meet, so it has no linear coefficient. Of such points the band comes nearest to the edge at the zone-boundary point k = (0.5, 0, 0.5), 114 meV higher, near which its branches part by 2αk, with α of 0.44 eV Å roughly along [1 0 2], 0.23 roughly along [0 1 0], and next to nothing at right angles to both."]}, "run_times": {"this_property": ["r²SCAN single point, 2 runs (14 atoms): 13 s (3×3×3 k-mesh) and 23 s (96 k-points) on 4 vCPUs (AMD EPYC).", "r²SCAN single point with band energies, 2 runs (14 atoms, 3×3×3 k-mesh): 11 s (bands at 35 k-points) and 14 s (bands at 50 k-points) on 16 vCPUs (AMD EPYC).", "r²SCAN single point with band energies (14 atoms, 3×3×3 k-mesh, bands at 15 k-points): 21 s on 4 vCPUs (AMD EPYC).", "r²SCAN+SOC single point with band energies (14 atoms, 3×3×3 k-mesh, with a search for the band edges over many further k-points): 65 s on 16 vCPUs (AMD EPYC).", "Together these used 28 vCPU-minutes."]}}